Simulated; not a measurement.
{"material": "amorphous ZrSiO₄", "defect": "interstitial B", "method": "These results are calculated by density functional theory, in the hybrid HSE06 unless a key names another functional. The film is modelled by 6 periodic cells, with no surface, which were chosen from 8 for a low energy, a wide gap and few dangling bonds. First the learned potential PET-MAD-S 1.6 quenched them from the melt at about 70 K/ps, with springs to keep hot anions from pairing. r²SCAN then aged each by keeping whichever of over 100 local disturbances lowered it, and r²SCAN+rVV10 relaxed it to zero stress. Plain r²SCAN then relaxed its atoms once more. Each site is a random hollow of a cell. The film only relaxes about the defect, and isn't melted or annealed with it, so an impurity that was there during growth may be bonded otherwise. The search can move the defect by a bond or more, and to another place at each charge. Our plane-wave PAW DFT code relaxed each charge at fixed volume and spin, first in r²SCAN (500 eV) from distorted starts and from the neighbouring charges' structures, and then in HSE06 (450 eV) from the best of those, at Γ. Spin–orbit coupling and zero-point motion are left out. Charged cells have Kumagai and Oba's correction, and vertical levels that of Gake et al., both in our own code, with the film's dielectric constants from perturbation theory in r²SCAN, at Γ in one to three of its cells.", "known_error": "In our tests, mostly on vacancies, H and main-group guests in oxides and nitrides, a site's thermodynamic level in HSE06 moved by 0.05 eV in VASP at the same structures (root mean square), by 0.2 in a cell four times as large, and by 0.2 with 60% more starts, which moved a mean of six sites by 0.1. Most hardly moved, and a few by 1 eV or more. Those starts moved HSE06's vertical levels by 0.4 eV, and formation energies in both HSE06 and r²SCAN by 0.2, apart from two sites in Si₃N₄. Where we compared them, HSE06's gaps of such cells lay from about 1.5 eV under measured ones (SiO₂ and AlN) to about 1 over (Nb₂O₅), so whether a level near an edge is in a real film's gap isn't settled.", "check_against_measurements": "In HSE06, eleven vertical levels in amorphous oxides were 0.9 eV from measured absorption, photoemission and detrapping energies (root mean square), which misses our bar of 0.6, though an absorption also has the attraction that these leave out. The error in a change was 1.2 eV, against 2.1 for predicting none. HSE06's thermodynamic levels in two silicate glasses failed against redox potentials in melts: under 80% of pairs were in order, and changes were worse than predicting none. A melt compensates each charge and these cells don't, and the errors follow the defect's charge, by about 1 eV for each unit.", "definitions": "A level is the Fermi level at which two relaxed charges are equal in energy, whatever barrier lies between them. A vertical level keeps the atoms of its first charge, and has no attraction between electron and hole. Each method's edges are its own highest filled and lowest empty levels of the same cell with nothing added. They can be tail states, and they and the film's own traps can lie on the miscoordinated atoms that a fast quench leaves. U is the level at which a charge gains an electron less that at which it loses one. It is given only at sites where every carrier is on or beside the defect, and the spin on the B changes in both steps with no bond between anions made or broken, so its mean needn't be the difference of the mean levels. A carrier counts as spread if under about half of it lies in a sphere of 15 atoms' volume. So small a cell can't hold a shallow, hydrogen-like state. A state with no unpaired electron is spin-restricted. Each method has its own state of each charge, which is the lowest that it found, except that one with a spread carrier has to be 0.7 eV lower to count, and one with a carrier trapped elsewhere 0.5 eV. Charges that weren't tried can be lower, as the film itself can trap further carriers. A bond is any contact within 0.45 Å of the covalent radii's sum that no third atom bridges at over 80°. Formation energies have the Fermi level at the method's own valence edge, and exchange atoms with α-rhombohedral B. They leave out what the glass itself gained, where undoing the defect shows a gain. If the B held all the change, its formal valence would be the charge. An atom's spin or share is that in its Voronoi cell.", "charges_tried": ["+3", "+2", "+1"], "site": "3 of 6", "place_angstrom": [0.68, 0.31, 7.95], "the_host_cells_atoms_by_number_of_bonds_in_r2scan": {"O": {"2": 35, "3": 36, "4": 1}, "Si": {"4": 18}, "Zr": {"5": 2, "6": 12, "7": 4}}, "structure_before_relaxing_made_from_the_r2scan_host": {"lattice_angstrom": [[10.848, -0.002, -0.094], [0.002, 11.508, -0.171], [-0.094, -0.176, 11.243]], "positions_angstrom": {"O1": [0.78, 3.13, 5.16], "O2": [8.02, 4.83, 6.69], "O3": [3.99, 6.51, 6.01], "O4": [7.89, 0.67, 5.81], "O5": [2.69, 11.34, 8.39], "O6": [3.62, 6.67, 0.74], "O7": [9.21, 7.22, 9.17], "O8": [5.0, 9.96, 8.96], "O9": [8.06, 8.43, 2.76], "O10": [6.27, 6.5, 0.48], "O11": [8.39, 2.78, 8.98], "O12": [2.01, 3.77, 9.98], "O13": [9.93, 1.72, 6.6], "O14": [1.41, 6.09, 8.55], "O15": [4.26, 0.64, 5.85], "O16": [6.31, 8.15, 7.55], "O17": [3.59, 4.4, 3.79], "O18": [5.92, 10.49, 6.37], "O19": [2.33, 8.51, 7.72], "O20": [8.98, 3.4, 0.19], "O21": [10.34, 4.21, 2.33], "O22": [10.35, 4.62, 9.74], "O23": [9.97, 0.84, 4.06], "O24": [1.38, 7.99, 1.55], "O25": [10.65, 4.18, 7.25], "O26": [-0.04, 9.41, 8.21], "O27": [10.43, 7.43, 3.07], "O28": [1.72, 0.41, 10.93], "O29": [10.73, 1.99, 9.95], "O30": [5.35, 2.07, 4.16], "O31": [4.7, 7.31, 9.29], "O32": [9.02, 5.8, 1.0], "O33": [6.46, 0.85, 8.43], "O34": [1.26, 10.71, 3.89], "O35": [2.81, 1.86, 3.83], "O36": [6.04, 3.16, 10.44], "O37": [8.55, 5.71, 4.28], "O38": [10.49, 9.04, 5.04], "O39": [7.59, 8.79, 5.36], "O40": [4.85, 2.76, 1.59], "O41": [5.09, 6.25, 2.82], "O42": [9.86, 6.91, 6.44], "O43": [4.05, 2.05, 8.38], "O44": [5.1, 8.67, 1.5], "O45": [7.59, 5.12, 9.41], "O46": [1.25, 6.22, -0.11], "O47": [9.02, -0.09, 9.77], "O48": [3.81, 4.74, 8.21], "O49": [2.45, 8.43, 10.49], "O50": [1.62, 5.68, 3.09], "O51": [8.16, 10.02, 7.68], "O52": [7.44, 3.96, 2.23], "O53": [3.29, 8.52, 3.32], "O54": [0.8, 0.64, 2.0], "O55": [7.84, 10.41, 0.95], "O56": [4.06, 1.56, -0.35], "O57": [8.59, 3.05, 4.76], "O58": [6.32, 4.44, 4.81], "O59": [9.15, 1.08, 1.29], "O60": [1.45, 2.14, 7.64], "O61": [3.57, 10.86, 1.86], "O62": [10.12, 10.1, 2.32], "O63": [6.59, 1.1, 0.5], "O64": [7.26, 12.07, 2.9], "O65": [7.05, 8.5, 10.0], "O66": [6.07, 3.52, 7.81], "O67": [5.33, 10.14, 3.67], "O68": [1.95, 2.95, 1.56], "O69": [1.73, 7.52, 5.07], "O70": [9.23, 8.39, 0.35], "O71": [3.9, 3.2, 6.08], "O72": [0.03, 9.95, 10.64], "Si73": [4.3, 9.6, 2.57], "Si74": [7.0, 9.33, 6.71], "Si75": [9.64, 3.15, 10.04], "Si76": [2.3, 7.48, 0.33], "Si77": [6.91, 3.65, 9.17], "Si78": [5.07, 7.05, 1.38], "Si79": [0.38, 2.84, 6.69], "Si80": [5.72, 8.52, 9.04], "Si81": [8.79, 9.31, 1.65], "Si82": [0.07, 11.42, 3.08], "Si83": [4.45, 3.42, 7.59], "Si84": [8.87, 4.24, 1.58], "Si85": [7.67, 0.48, 1.53], "Si86": [1.13, 5.06, 9.76], "Si87": [9.09, 1.59, 5.17], "Si88": [3.94, 2.0, 4.99], "Si89": [7.89, 4.5, 5.12], "Si90": [5.47, 2.21, 0.18], "Zr91": [10.52, 0.35, 11.28], "Zr92": [8.9, 7.65, 4.44], "Zr93": [1.15, 8.77, 3.56], "Zr94": [3.38, 6.45, 4.18], "Zr95": [7.85, 6.7, 10.78], "Zr96": [2.25, 1.83, 9.44], "Zr97": [9.21, 9.27, 9.5], "Zr98": [0.13, 6.18, 1.83], "Zr99": [3.42, 6.66, 7.9], "Zr100": [1.64, 3.61, 3.38], "Zr101": [9.36, 5.58, 7.84], "Zr102": [8.28, 0.62, 8.04], "Zr103": [1.72, 9.8, 9.26], "Zr104": [4.66, 0.03, 7.9], "Zr105": [5.54, 4.06, 3.07], "Zr106": [2.9, 1.21, 1.49], "Zr107": [0.54, 8.17, 6.65], "Zr108": [6.13, 11.68, 4.51], "B109": [0.68, 0.31, 7.95]}}, "gap_in_hse06_ev": 5.61, "gap_in_r2scan_ev": 4.39, "levels": [{"charges": "+3/+2", "above_valence_edge_in_hse06_ev": 4.43, "below_conduction_edge_in_hse06_ev": 1.18, "above_valence_edge_in_r2scan_ev": 3.54}, {"charges": "+2/+1", "above_valence_edge_in_hse06_ev": 3.47, "below_conduction_edge_in_hse06_ev": 2.14, "above_valence_edge_in_r2scan_ev": 2.88}, {"charges": "+3/+1", "above_valence_edge_in_hse06_ev": 3.95, "below_conduction_edge_in_hse06_ev": 1.66, "above_valence_edge_in_r2scan_ev": 3.21}], "vertical_levels": [{"from_charge": "+2", "to_charge": "+3", "above_valence_edge_in_hse06_ev": 2.05, "below_conduction_edge_in_hse06_ev": 3.56}, {"from_charge": "+1", "to_charge": "+2", "above_valence_edge_in_hse06_ev": -0.29, "below_conduction_edge_in_hse06_ev": 5.89, "notes_on_hse06": ["Here it lies within the valence band."]}], "u_by_charge_in_hse06_ev": {"+2": -0.96}, "states_in_hse06": [{"charge": "+3", "unpaired_electrons": 0, "lowest_of_the_charges_tried_at_fermi_levels": "below 3.95 eV", "formation_energy_in_r2scan_ev": -7.68, "correction_included_in_hse06_ev": 1.41, "bonds_of_the_added_B": "O at 1.36, O at 1.38, O at 1.40 Å", "unpaired_electrons_tried_in_either_method": [0], "starts": {"HSE06": 1, "r²SCAN": 9}, "largest_force_ev_per_angstrom": 0.014, "relaxed_positions_of_atoms_that_moved_over_0.15_angstrom": {"O1": [0.95, 3.12, 5.14], "O5": [2.46, 11.54, 8.25], "O9": [8.03, 8.66, 2.82], "O15": [3.14, 0.6, 6.26], "O18": [5.82, 10.57, 6.5], "O27": [10.3, 7.4, 3.15], "O29": [10.87, 2.05, 10.0], "O30": [5.26, 1.02, 4.81], "O35": [2.97, 1.84, 3.77], "O37": [8.25, 5.81, 4.35], "O39": [7.53, 9.14, 5.36], "O40": [5.04, 2.8, 1.76], "O47": [9.19, -0.02, 9.68], "O48": [3.74, 4.71, 8.01], "O55": [8.06, 10.41, 0.7], "O56": [4.09, 1.69, -0.2], "O58": [6.3, 4.1, 4.75], "O60": [1.52, 1.97, 7.54], "O64": [7.33, 11.83, 2.78], "O67": [5.28, 9.79, 3.77], "O71": [4.06, 2.97, 6.05], "Si85": [7.76, 0.43, 1.41], "Si88": [3.84, 1.66, 5.13], "Si90": [5.55, 2.27, 0.31], "Zr96": [2.34, 1.99, 9.81], "Zr100": [1.78, 3.68, 3.35], "Zr104": [4.82, 0.03, 8.12], "Zr105": [5.62, 4.33, 2.97], "Zr106": [2.92, 1.15, 1.66], "Zr108": [6.55, 11.07, 4.4], "B109": [2.31, 0.87, 7.31]}}, {"charge": "+2", "unpaired_electrons": 1, "carriers": "on or beside the defect", "formation_energy_in_r2scan_ev": -4.14, "correction_included_in_hse06_ev": 0.6, "bonds_of_the_added_B": "O at 1.45, O at 1.49, O at 1.49 Å", "atoms_with_most_spin": [{"atom": "B109", "spin": 0.67}], "unpaired_electrons_tried_in_either_method": [1], "starts": {"HSE06": 1, "r²SCAN": 23}, "largest_force_ev_per_angstrom": 0.027, "relaxed_positions_of_atoms_that_moved_over_0.15_angstrom": {"O1": [0.95, 3.07, 5.22], "O5": [2.55, 11.46, 8.35], "O9": [8.03, 8.62, 2.77], "O15": [3.24, 0.51, 6.35], "O17": [3.69, 4.51, 3.83], "O25": [10.8, 4.09, 7.36], "O30": [5.28, 1.02, 4.82], "O35": [2.98, 1.8, 3.84], "O37": [8.27, 5.8, 4.35], "O39": [7.55, 9.11, 5.32], "O40": [5.05, 2.86, 1.76], "O44": [5.02, 8.71, 1.36], "O48": [3.73, 4.69, 8.01], "O53": [3.17, 8.48, 3.22], "O55": [7.98, 10.42, 0.72], "O56": [4.06, 1.72, -0.16], "O58": [6.33, 4.1, 4.78], "O60": [1.56, 1.89, 7.59], "O64": [7.34, 11.88, 2.79], "O67": [5.3, 9.8, 3.7], "O68": [2.06, 2.98, 1.68], "O71": [4.06, 2.94, 6.07], "Si88": [3.84, 1.58, 5.2], "Si90": [5.53, 2.31, 0.32], "Zr96": [2.36, 1.93, 9.71], "Zr100": [1.85, 3.66, 3.48], "Zr104": [4.76, 0.03, 8.04], "Zr105": [5.63, 4.35, 3.0], "Zr106": [2.88, 1.18, 1.65], "Zr108": [6.55, 11.08, 4.4], "B109": [2.09, 0.54, 7.23]}}, {"charge": "+1", "unpaired_electrons": 0, "carriers": "on or beside the defect", "lowest_of_the_charges_tried_at_fermi_levels": "above 3.95 eV", "formation_energy_in_r2scan_ev": -1.26, "correction_included_in_hse06_ev": 0.24, "bonds_of_the_added_B": "O at 1.31, O at 1.48, Si at 2.06 Å", "other_minima": [{"uncorrected_energy_over_this_in_hse06_ev": 0.4, "unpaired_electrons": 0}], "unpaired_electrons_tried_in_either_method": [0, 2], "starts": {"HSE06": 2, "r²SCAN": 27}, "largest_force_ev_per_angstrom": 0.009, "relaxed_positions_of_atoms_that_moved_over_0.15_angstrom": {"O1": [1.02, 2.86, 5.21], "O2": [8.34, 4.95, 6.8], "O3": [3.84, 6.72, 6.06], "O4": [7.83, 0.74, 6.01], "O5": [2.91, 11.24, 8.83], "O8": [5.08, 9.69, 8.87], "O10": [6.36, 6.56, 0.67], "O11": [8.1, 2.84, 8.93], "O12": [1.78, 3.54, 9.87], "O14": [1.23, 6.03, 8.68], "O15": [1.35, -0.58, 6.64], "O16": [6.64, 7.97, 7.43], "O17": [3.97, 4.78, 3.98], "O18": [5.93, 10.27, 6.52], "O22": [10.22, 4.53, 9.64], "O23": [9.8, 0.77, 4.16], "O24": [1.32, 7.79, 1.47], "O25": [10.96, 4.13, 7.22], "O28": [1.47, 0.8, 11.07], "O29": [10.2, 1.76, 9.59], "O30": [4.78, 0.57, 5.8], "O31": [4.76, 7.07, 9.02], "O32": [9.24, 5.8, 0.89], "O33": [6.52, 0.71, 8.57], "O34": [1.2, 10.84, 3.55], "O35": [3.16, 1.62, 3.84], "O36": [5.83, 3.15, 10.39], "O37": [8.38, 5.85, 4.41], "O38": [10.37, 9.28, 4.69], "O39": [7.63, 9.22, 5.19], "O40": [5.06, 3.44, 1.74], "O41": [5.18, 6.73, 2.94], "O42": [10.12, 7.28, 6.33], "O44": [5.0, 8.83, 1.22], "O45": [7.32, 5.15, 9.57], "O46": [1.34, 5.87, 0.01], "O47": [8.77, -0.32, 9.96], "O48": [3.47, 4.6, 7.93], "O49": [2.38, 8.09, 10.37], "O50": [1.71, 5.65, 3.49], "O51": [8.33, 10.02, 7.65], "O52": [7.59, 4.14, 2.22], "O53": [3.17, 8.65, 3.05], "O54": [0.49, 0.93, 2.0], "O55": [7.44, 10.47, 1.25], "O56": [3.89, 1.9, 0.03], "O57": [8.74, 3.14, 4.87], "O58": [6.43, 4.25, 4.88], "O59": [8.91, 1.01, 1.33], "O60": [1.44, 1.67, 7.54], "O61": [3.41, 10.94, 1.62], "O62": [9.97, 10.2, 2.16], "O63": [6.32, 1.29, 0.8], "O64": [7.09, 12.27, 3.14], "O65": [7.06, 8.31, 9.91], "O66": [5.89, 3.65, 7.76], "O67": [5.19, 10.19, 3.47], "O68": [2.14, 3.16, 2.02], "O69": [1.76, 7.99, 4.95], "O70": [9.07, 8.6, 0.27], "O71": [3.77, 2.92, 5.96], "Si73": [4.18, 9.72, 2.32], "Si74": [7.2, 9.29, 6.73], "Si75": [9.41, 3.13, 9.89], "Si76": [2.29, 7.24, 0.31], "Si77": [6.68, 3.74, 9.16], "Si78": [5.1, 7.23, 1.36], "Si80": [5.83, 8.26, 8.86], "Si81": [8.59, 9.4, 1.61], "Si82": [-0.15, 11.52, 3.01], "Si83": [4.32, 3.34, 7.45], "Si85": [7.43, 0.57, 1.73], "Si86": [1.0, 4.9, 9.8], "Si88": [3.4, 1.37, 5.44], "Si89": [7.97, 4.54, 5.27], "Si90": [5.36, 2.53, 0.44], "Zr91": [10.28, 0.4, 11.25], "Zr93": [1.03, 8.88, 3.29], "Zr94": [3.37, 6.77, 4.2], "Zr96": [2.48, 1.72, 9.62], "Zr98": [0.31, 5.91, 2.06], "Zr99": [3.22, 6.6, 7.9], "Zr100": [2.33, 3.65, 3.86], "Zr101": [9.86, 5.84, 7.65], "Zr102": [8.38, 0.66, 8.23], "Zr103": [1.74, 9.63, 9.31], "Zr104": [4.85, -0.13, 8.03], "Zr105": [5.85, 4.7, 3.06], "Zr106": [2.54, 1.25, 1.68], "Zr107": [0.65, 8.93, 6.39], "Zr108": [6.36, 11.15, 4.63], "B109": [1.89, 0.61, 6.62]}}]}